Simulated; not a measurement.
{"formula": "ZnBe2Se3", "space_group": "Cc", "property": "point defect", "of": {"defect": "Li on Be's site", "site": ["Be", "4a", 0.002, 0.2543, 0.502]}, "method": {"name": "r²SCAN supercell at one k-point, searched from several starting structures in PBEsol, corrected for its size, and set against HSE06's band edges", "program": "VASP 6.6.1, with our DFT code for the band edges and the permittivity, and pydefect 0.10.1 for the correction", "known_error": "Twenty-four acceptors' levels were 0.26 eV from measured ones on average, and mostly too deep; formation energies were 0.5 eV off for Schottky and Frenkel pairs, nearly all in halides, and a like calculation of neutral oxygen vacancies was 0.8 eV off."}, "notes": ["Charges from +1 to −1 were calculated, in a supercell of 48 atoms whose images lie 9.9 Å apart. There, at one mean-value k-point, away from Γ, VASP relaxed nine defect structures with PBEsol, and then, with r²SCAN, the best at each charge that the defect held. A relaxation stops, often at its first step in the second functional, once it is predicted to gain under 4 meV more in the first or 8 meV in the second, and that gain is counted. One that runs out of steps may have up to 50 meV left. The size correction (after Kumagai and Oba) uses a static permittivity of 8.2 to 8.3 by axis. Of two sites it is on the one that is lowest at a charge of −1, by 0.09 eV in PBEsol. Its other charges were started only there, and on another site its levels may differ.", "The remaining notes are on the crystal's structure and ground state.", "The gap in r²SCAN is typically 20 to 30% too narrow, by our tests."], "caution": "Some of these results are doubtful; see the notes after them.", "structure": {"cell": {"a": 6.517, "b": 11.322, "c": 6.505, "beta": 109.1}, "sites": [["Zn", "4a", 0, 0.0863, 0], ["Be", "4a", -0.0002, 0.4167, 0.0014], ["Be", "4a", 0.002, 0.2543, 0.502], ["Se", "4a", 0.1047, 0.4183, 0.3682], ["Se", "4a", 0.1349, 0.2621, 0.8701], ["Se", "4a", 0.1394, 0.0951, 0.3934]], "relaxed_in": "r²SCAN", "starting_structure": "a calculated one from the Alexandria database"}, "values": {"host_band_gap_eV": 3.53, "stable_charges": [0, -1], "transition_levels": [{"charges": "0/-1", "above_valence_band_eV": 0.1, "below_conduction_band_eV": 3.43, "kind": "shallow acceptor"}], "formation_energy_with_fermi_level_at_valence_band_top_eV": {"0": 1.43, "-1": 1.53}, "formation_energy_with_fermi_level_in_mid_gap_eV": -0.24, "growth_for_these_energies": {"favours_the_defect": "most", "chemical_potentials_from_elements_at_0_K_eV": {"Li": -2.14, "Be": -1.88}, "in_equilibrium_with": ["the phases into which the crystal would decompose, in its place", "elemental Se", "solid BeSe from the Materials Project", "solid Li₂Se from the Materials Project"]}}, "ground_state": {"method": "r²SCAN", "program": "our DFT code", "energy_above_hull_meV_per_atom": 14, "magnetic_order": "none"}, "notes_on_the_results": {"notes": ["Aligned by the mean electrostatic potential, HSE06's valence-band top lies 0.33 eV below r²SCAN's, and its conduction-band bottom 0.08 eV above r²SCAN's, whose gap is 3.12 eV with the supercell's settings. Unless it is said below, a deep level stays put while those edges move, so its depth changes by that edge's shift.", "The level (0/−1) is shallow: no deeper state of its hole was found by a search that began in PBEsol, and a hydrogen-like model with a calculated band mass of 0.51 free-electron masses binds it by roughly 0.1 eV.", "At a charge of −1, it has 4 Se at 2.40 Å, where Be had 4 Se at 2.23 to 2.27 Å.", "These energies put the crystal 14 meV per atom above its competing phases of other formulas, which is within the functional's error, so it is taken as level with them, which narrows the chemical potentials' range or fixes them.", "With the Fermi level less than 2.00 eV below the conduction-band bottom its energy is below zero, so it would form until it had pushed the Fermi level back.", "Only the nearest neighbours are listed, so longer bonds may be left out. HSE06 often makes so wide a gap too narrow, by a few tenths of an eV or, in the widest, by over 2 eV, so levels may lie further from one edge or both than is given, and one just inside the true gap may be missed. The edges' error also passes into the formation energies of charged states, and of those with a shallow or localised carrier."]}, "run_times": {"this_property": ["Our DFT code, r²SCAN single point (12 atoms, 36 k-points): 9 s on 4 vCPUs (Intel Xeon 6975P-C).", "Our DFT code, HSE06 single point with band energies (12 atoms, 3×3×3 k-mesh, bands at 3 k-points): 64 s on 16 vCPUs (Intel Xeon Platinum 8488C).", "Our DFT code, r²SCAN single point with band energies (12 atoms, 100 k-points, bands at 4 k-points): 15 s on 4 vCPUs (AMD EPYC 9R14).", "Our DFT code, r²SCAN DFPT Γ-point phonons, permittivity and Born charges with their ground state (12 atoms, 36 k-points, further k-points of its own for the field's response): 31 s on 16 vCPUs (AMD EPYC).", "pydefect, finite-size charge corrections, 8 runs: 2 s each on 4 vCPUs (AMD EPYC), summing to 16 s.", "Its runs, timed or not, include those on the perfect crystal, and any on an element, but not those behind its hull of competing phases."]}}